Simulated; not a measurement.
{"formula": "Cu5ZnAl", "space_group": "Cmcm", "property": "plasma frequency and Fermi velocity", "method": {"name": "r²SCAN", "program": "The DFT code and BoltzTraP2 26.3.1", "known_error": "In our tests on 28 metals, its plasma frequencies missed the measured ones by 13% in the median and were mostly too high, most of all in the magnets Fe and FeSn, at 1.7 and 2.6 times the measured."}, "notes": ["BoltzTraP2 interpolated the bands from 1408 irreducible k-points. The sums over the Fermi surface are at 300 K, without spin–orbit coupling. The plasma frequency is Drude's, unscreened. All electrons are taken to have one mean free path λ, which isn't calculated. Correlations that make electrons heavier are left out."], "structure": {"cell": {"a": 7.238, "b": 5.077, "c": 9.74}, "sites": [["Cu", "4c", 0, 0.0971, 0.25], ["Cu", "16h", 0.2189, 0.356, 0.1153], ["Zn", "4c", 0, 0.6301, 0.25], ["Al", "4a", 0, 0, 0]], "relaxed_in": "r²SCAN", "starting_structure": "a calculated one from the Alexandria database"}, "values": {"plasma_frequency_eV": 6.52, "rms_fermi_velocity_1e5_m_per_s": 8.63, "resistivity_times_mean_free_path_1e-16_ohm_m2": 10.3, "lowest_plasma_frequency_eV": 6.41, "highest_plasma_frequency_eV": 6.61, "resistivity_times_mean_free_path_along_best_axis_1e-16_ohm_m2": 10.0, "resistivity_times_mean_free_path_along_worst_axis_1e-16_ohm_m2": 10.8}, "ground_state": {"method": "r²SCAN", "program": "dft", "energy_above_hull_meV_per_atom": 96, "magnetic_order": "none"}, "notes_on_the_results": {"notes": ["The plasma frequency is 6.61 eV along a, 6.54 along b and 6.41 along c, with a root mean square of 6.52. On their own k-mesh, these sums have 0.28 states per eV and atom at the Fermi level.", "The resistivity times λ is 10.0 × 10⁻¹⁶ Ω m² along a, 10.3 along b and 10.8 along c, with a harmonic mean of 10.3."]}, "run_times": {"this_property": ["r²SCAN single point with band energies, 8 runs (14 atoms, 256 k-points): from 17 s (bands at 100 k-points) to 54 s (bands at 704 k-points) on 16 vCPUs (Intel Xeon), summing to 4.9 min.", "BoltzTraP2, band interpolation and Boltzmann transport, 4 runs (14 atoms, 8 bands): from 10 s (207 irreducible k-points) to 20 s (1,408 irreducible k-points) on 4 vCPUs (AMD EPYC), summing to 64 s.", "Together these used 82 vCPU-minutes."]}}